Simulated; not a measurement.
{"formula": "Sc8Te4Se3S", "space_group": "R-3m", "property": "plasma frequency and Fermi velocity", "method": {"name": "r²SCAN", "program": "The DFT code and BoltzTraP2 26.3.1", "known_error": "In our tests on 28 metals, its plasma frequencies missed the measured ones by 13% in the median and were mostly too high, most of all in the magnets Fe and FeSn, at 1.7 and 2.6 times the measured."}, "notes": ["BoltzTraP2 interpolated the bands from 1156 irreducible k-points. The sums over the Fermi surface are at 300 K, without spin–orbit coupling. The plasma frequency is Drude's, unscreened. All electrons are taken to have one mean free path λ, which isn't calculated. Correlations that make electrons heavier are left out."], "structure": {"cell": {"a": 7.935, "c": 19.791}, "sites": [["Sc", "6c", 0, 0, 0.2378], ["Sc", "18h", 0.1556, 0.8444, 0.5684], ["Te", "3a", 0, 0, 0], ["Te", "9e", 0.5, 0, 0], ["Se", "9d", 0.5, 0, 0.5], ["S", "3b", 0, 0, 0.5]], "relaxed_in": "r²SCAN", "starting_structure": "a calculated one from the Alexandria database"}, "values": {"plasma_frequency_eV": 1.72, "rms_fermi_velocity_1e5_m_per_s": 2.48, "resistivity_times_mean_free_path_1e-16_ohm_m2": 44.2, "lowest_plasma_frequency_eV": 1.11, "highest_plasma_frequency_eV": 1.96, "resistivity_times_mean_free_path_along_best_axis_1e-16_ohm_m2": 35.2, "resistivity_times_mean_free_path_along_worst_axis_1e-16_ohm_m2": 91.0}, "ground_state": {"method": "r²SCAN", "program": "dft", "energy_above_hull_meV_per_atom": 54, "magnetic_order": "none"}, "notes_on_the_results": {"notes": ["The plasma frequency is 1.96 eV in the ab plane and 1.11 along c, with a root mean square of 1.72. On their own k-mesh, these sums have 0.42 states per eV and atom at the Fermi level.", "The resistivity times λ is 35.2 × 10⁻¹⁶ Ω m² in the ab plane and 91.0 along c, with a harmonic mean of 44.2."]}, "run_times": {"this_property": ["r²SCAN single point with band energies, 9 runs (16 atoms, 5×5×5 k-mesh): from 10 s (bands at 32 k-points) to 79 s (bands at 1,156 k-points) on 16 vCPUs, summing to 5.0 min.", "BoltzTraP2, band interpolation and Boltzmann transport, 5 runs (16 atoms, 7 bands): from 3 s (32 irreducible k-points) to 8 s (1,156 irreducible k-points) on 4 vCPUs (AMD EPYC), summing to 21 s.", "Together these used 81 vCPU-minutes."]}}